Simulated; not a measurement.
{"formula": "Mg3Co4Si4", "space_group": "I-43m", "property": "electric field gradients and quadrupole couplings", "method": {"name": "r²SCAN", "program": "dft", "known_error": "In our tests on 74 crystals, 83 quadrupole couplings of various elements lay typically 10% from the measured ones, and within 25% four times in five, though small ones can be far off."}, "notes": ["The gradients are for atoms at rest. Vzz is the tensor's principal value of largest size. A coupling is the size of eQVzz/h, for the isotope's tabulated quadrupole moment Q (Stone, IAEA, INDC(NDS)-0833, 2021).", "The remaining notes are on the crystal's structure and ground state.", "r²SCAN puts the magnetic metals Cr, Fe and Co too low in energy beside many of their compounds, so one that has been made can seem unstable, most of all where that element is among its competing phases."], "caution": "Some of these results are doubtful; see the notes after them.", "values": {"sites": {"Mg": {"Vzz_1e21_V_per_m2": -3.0, "asymmetry": 0.0, "isotope": "25Mg", "quadrupole_coupling_size_MHz": 14.4, "highest_NQR_line_MHz": 4.32}, "Co": {"Vzz_1e21_V_per_m2": -4.04, "asymmetry": 0.0, "Vzz_axis": "along ⟨111⟩ (towards a neighbouring Si)", "isotope": "59Co", "quadrupole_coupling_size_MHz": 41.0, "highest_NQR_line_MHz": 8.79}, "Si": {"Vzz_1e21_V_per_m2": -7.0, "asymmetry": 0.0}}}, "structure": {"cell": {"a": 6.842}, "sites": [["Mg", "6b", 0, 0.5, 0.5], ["Co", "8c", 0.1312, 0.1312, 0.1312], ["Si", "8c", 0.3112, 0.3112, 0.3112]], "relaxed_in": "r²SCAN", "starting_structure": "a calculated one from the Alexandria database"}, "ground_state": {"method": "r²SCAN", "program": "dft", "energy_above_hull_meV_per_atom": 60, "magnetic_order": "none"}, "notes_on_the_results": {"notes": ["Among the atoms of Co, Vzz lies along 4 different directions.", "By Löwdin's projections, Co's d orbitals hold 8.12 electrons, and dxy + dx²−y² − (dxz + dyz)/2 − dz² is +0.02, with z along the axis of Vzz. These counts move charge from anions to cations, so they compare only between sites with like neighbours, and to about 0.03 electron. A positive imbalance makes Vzz more positive, but uneven p orbitals, which aren't counted, often outweigh it.", "At Mg and Si, a coarser mesh of k-points may change the gradient by up to a quarter, or by 0.04 × 10²¹ V/m² where it is small."]}, "run_times": {"this_property": ["r²SCAN single point with electric field gradients, 2 runs (11 atoms): 11 s (500 k-points) and 15 s (11×11×11 k-mesh) on 4 vCPUs (AMD EPYC).", "r²SCAN single point (11 atoms, 500 k-points): 13 s on 4 vCPUs (AMD EPYC).", "Together these used 2.6 vCPU-minutes."]}}